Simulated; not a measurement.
{"formula": "InCl3", "space_group": "C2/m", "property": "relaxed structure and ground state", "method": {"name": "r²SCAN+D3", "program": "dft", "in_general": "The crystal is relaxed with density functional theory in a plane-wave PAW code, using r²SCAN+D3, with spin. That is r²SCAN, a meta-GGA functional, with the D3(BJ) correction for dispersion forces. DFT starts from a learned potential's guess (PET-MAD or PET-OMat) where that lies near the starting structure, and from the starting structure too where the guess goes far. A few collinear magnetic orders are tried wherever a moment survives, and the relaxation keeps the starting symmetry unless such an order lowers it. All this is at 0 K, for perfectly ordered crystals, without zero-point energy, spin–orbit coupling or a Hubbard U. D3 adds an attraction between pairs of atoms, whose strength goes by their elements and their numbers of neighbours. It is used with Becke–Johnson damping and without its three-body term. D4 has one, but its pair terms differ too, since they depend on charges and have other fitted numbers. In the binding between layers, chains or molecules, that difference outweighed the triples in about half of 38 crystals that we compared. For some elements the pairs' strength can change abruptly with the number of neighbours, which put steps of up to 75 meV per atom in the energies of their measured crystals as we scaled the cells. Such steps turned up with Cr, Mn, Fe, Co, Ni, Ge, Mo, Tc, Ru, Pd, In, Sn, W, Re, Tl and Pb, though seldom with some of them."}, "notes": ["The dispersion term of r²SCAN+D3 can change abruptly with an atom's number of neighbours. As we scaled measured crystals' cells, this put steps of up to 5 meV per atom in the energies of some with In. We didn't check this crystal or its elements' references for such a step. One could make its cell and energy wrong."], "structure": {"cell": {"a": 6.431, "b": 11.122, "c": 6.316, "beta": 109.43}, "sites": [["In", "4g", 0, 0.1664, 0], ["Cl", "4i", 0.2247, 0, 0.244], ["Cl", "8j", 0.2457, 0.1759, 0.7596]], "relaxed_in": "r²SCAN+D3", "starting_structure": "a calculated one from the Materials Cloud three-dimensional crystals database, as copied in the data set Massive Atomic Diversity", "before_relaxation": {"space_group": "C2/m", "cell": {"a": 6.454, "b": 11.174, "c": 6.597, "beta": 108.52}, "sites": [["In", "4g", 0, 0.1666, 0], ["Cl", "4i", 0.2167, 0, 0.2319], ["Cl", "8j", 0.2466, 0.1786, 0.7694]]}}, "values": {"volume_Å3_per_atom": 26.63, "density_g_per_cm3": 3.45, "formation_energy_eV_per_atom": -1.452, "band_gap_eV": 4.14, "least_direct_gap_eV": 4.21, "magnetic_order": "none"}, "notes_on_the_results": {"notes": ["Relaxed InCl₃: space group C2/m, 8 atoms in the primitive cell, 26.63 Å³ per atom, 3.45 g/cm³", "Neighbours: In has 6 Cl at 2.53 Å [InCl₆ octahedron, angles 86 to 93°]. Cl1 has 2 In at 2.53 Å (94° apart). Cl2 has 2 In at 2.53 Å (94° apart). The shortest In–In distance is 3.70 Å.", "The strongest bonds, judged by their lengths, form layers, and the shortest contact between those is Cl–Cl at 3.69 Å.", "Formation energy: −1.452 eV per atom, from fcc In (space group Fm-3m, not its usual form) and Cl₂ molecules.", "Magnetism: no moments survive from a start with parallel spins.", "Band gap (r²SCAN+D3): 4.14 eV, indirect, from the zone-boundary point k = (0, 1, 0) to Γ. The least direct gap is 4.21 eV, at Γ. Here k is in the reciprocal axes of the conventional cell."]}, "run_times": {"this_calculation": ["r²SCAN+D3 single point (8 atoms, 36 k-points, spin-polarised): 8 s on 4 vCPUs (Intel Xeon).", "r²SCAN+D3 relaxation (8 atoms, 36 k-points, 7 steps): 9 s on 4 vCPUs (Intel Xeon).", "r²SCAN+D3 relaxation (8 atoms, 192 k-points, 2 steps): 5 s on 16 vCPUs (AMD EPYC).", "r²SCAN+D3 single point with band energies, 2 runs (8 atoms, 40 k-points): 9 s (bands at 20 k-points) and 11 s (bands at 118 k-points) on 4 vCPUs (Intel Xeon).", "s-dftd3, D3 dispersion energies at several volumes (8 atoms): 2 s on 4 vCPUs (Intel Xeon).", "Together these used 3.9 vCPU-minutes."]}}